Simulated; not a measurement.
{"material": "amorphous SiO₂/largely crystalline HfO₂ with an oxide layer of 50% Bi and 50% Sc, at 3.6×10¹⁴ cations/cm²", "family": "thinner and thicker dipole layers between amorphous silica and largely crystalline hafnia", "design": {"dopant": "Sc", "codopant": "Bi", "share": 50, "cations": 4}, "added_cations_1e14_per_cm2": {"Bi": 1.81, "Sc": 1.81}, "method": "Learned potentials made this structure. NEP89 quenched the two films, and PET-MAD relaxed them, and then, with every mass set to 25 u, melted the middle of the stack at 5000 K, held it at 3200 K for 4.5 ps, cooled it to 1400 K in 9 ps and then to 100 K, and relaxed it. r²SCAN at 500 eV (PAW, Γ point, dipole correction) then relaxed it for up to 12 steps, towards 0.12 eV/Å. Atoms tagged 0 stayed where the potentials put them, and those tagged 2 moved as one body. The undoped stacks' and crystalline oxides' values were calculated beforehand in the DFT code, with the same PAW files. A threshold shift is the vacuum step of a blank, which is the same stack with a layer of HfO₂, less this stack's. The blank's layer has as many cations as this one. What HSE06 adds to the blank is taken from a blank with eight. No cell was tested for whether bonds still join the silica to the hafnia.", "check_against_measurements": "At this dose the method failed its check. With La, Al and Y, mean shifts from the blank were 0.165 V off, where predicting no shift gives 0.166, though the three came out in the measured order. From the stack with no layer, which wasn't the check's zero, they were 0.05 V off. The measured values were interpolated or scaled from other doses, and the other elements and quantities are unchecked at this one. No measured shift was compared for Bi. Measured with Sc alone, in other stacks: −0.05 V for a whole film of its oxide, with fixed charge taken out (Adachi et al., ECS Transactions 11(4), 157, 2007).", "limits": "There is no silicon channel, gate metal or fixed charge, and the layer was put at the interface by hand. The potentials have no explicit long-range electrostatics. PET-MAD's energies favour large dipoles more than r²SCAN's do, so it probably exaggerates differences between layers. The slab's free faces can set its gap. The melt's height is fixed by an assumed volume for each oxide, which the added thickness mostly repeats.", "note": "This is one small glass. Its step scatters from glass to glass by 0.6 to 1.2 V, depending on the layer, so only the mean of many is a prediction. A state's shares are as the DFT code divides it among the atoms, and another division would give other shares.", "zero_of_the_shifts": "The blank only adds HfO₂ to HfO₂, which should shift nothing, yet its vacuum step lies 0.21 ± 0.05 V from that of the stack with no layer, for an unknown cause. So the zero of these shifts is unsure by about that much, and those from the blank were mostly more negative than the measured ones.", "threshold_shift_of_all_cells_V": {"mean": -0.332, "standard_error": 0.062, "cells": 126, "mean_from_the_stack_with_no_layer": -0.119}, "r2SCAN": {"vacuum_step_hafnia_less_silica_eV": -0.835, "slab_gap_eV": 3.227, "highest_filled_state_shares": {"Si": 0.0, "O": 0.95, "Hf": 0.05, "Bi": 0.0, "Sc": 0.0}, "lowest_empty_state_shares": {"Si": 0.04, "O": 0.42, "Hf": 0.0, "Bi": 0.54, "Sc": 0.0}, "threshold_shift_V": -0.767, "largest_force_left_eV_per_angstrom": 0.114, "dopants": {"Bi": {"effective_coordination_number": 2.87, "oxygen_bond_angstrom": 2.121, "share_of_its_oxygens_on_Si": 0.67, "share_of_its_oxygens_on_Hf": 0.33}, "Sc": {"effective_coordination_number": 4.24, "oxygen_bond_angstrom": 2.042, "share_of_its_oxygens_on_Si": 0.33, "share_of_its_oxygens_on_Hf": 0.78}}, "Si_O_Si_bridges": 40, "oxygens_on_one_Si": 17, "O_O_bonds": 0}, "structure_from_the_learned_potentials": {"cell_angstrom": [10.5, 10.5, 28.0], "elements": "Si Si O O Si O O Si O Si Si Si O O O O Si Si O O O O Si O O O O O Si O Si O O O O O Si O Si O Si O O O O O O O O O Si O Si Si Si Si O Si O O O O O Si Si O O O O O O Si O O O O O O Hf O O O O O Hf O O Hf O Hf O O Hf O O O Hf Hf O Hf Hf O O Hf O O O O Hf Hf O Hf Hf Hf O O O O Hf O O O O O O O Hf O Hf Hf O O Hf O O O O Hf Hf Hf O Hf O O Bi Bi O O O O O O Sc Sc", "tags": "1001111011100101110100101010010110101001110001111110100011100001001110101122122121122222211111211212222112122221212111122211111121222121212111221111111111", "positions_angstrom": [[10.019, 0.818, 12.279], [10.06, 7.42, 6.387], [2.42, 7.739, 7.526], [3.966, 8.043, 9.765], [9.45, 2.959, 10.296], [0.259, 3.336, 9.396], [5.084, 5.952, 11.334], [6.4, 3.985, 6.934], [6.387, 0.904, 11.179], [2.517, 0.297, 12.303], [5.494, 1.656, 12.401], [7.18, 6.887, 6.081], [9.618, 8.591, 7.439], [0.443, 8.095, 11.9], [2.889, 2.609, 8.45], [0.625, 9.119, 9.443], [1.187, 6.626, 12.131], [4.396, 4.446, 11.677], [6.654, 5.325, 5.991], [1.43, 6.815, 13.725], [2.307, 5.9, 5.73], [6.117, 7.909, 5.35], [4.074, 7.252, 11.154], [0.992, 3.598, 6.924], [9.222, 8.308, 14.14], [8.722, 7.001, 5.522], [9.083, 7.505, 10.154], [6.251, 1.048, 8.498], [8.091, 9.01, 7.804], [9.677, 10.172, 11.19], [3.432, 8.661, 8.376], [2.093, 0.302, 10.732], [0.33, 5.306, 11.951], [0.709, 1.144, 8.371], [3.973, 4.102, 10.143], [4.889, 4.062, 7.503], [8.472, 3.897, 15.748], [2.571, 5.163, 8.204], [4.986, 8.916, 5.976], [2.709, 9.448, 13.31], [1.479, 10.475, 9.246], [8.94, 0.565, 13.418], [0.806, 8.001, 5.483], [0.138, 6.085, 7.148], [6.625, 2.439, 6.353], [5.241, 9.429, 14.546], [2.564, 6.711, 11.307], [7.859, 4.339, 19.054], [8.476, 1.774, 9.74], [5.457, 3.263, 12.04], [4.156, 8.62, 13.732], [2.778, 10.134, 8.369], [10.07, 8.674, 10.61], [1.266, 2.675, 8.259], [3.678, 4.028, 8.57], [6.469, 0.862, 6.873], [9.397, 4.509, 16.995], [5.461, 3.987, 16.539], [10.009, 2.366, 11.748], [7.447, 4.266, 8.133], [7.717, 10.283, 6.817], [4.834, 8.659, 7.582], [3.55, 8.438, 5.289], [7.225, 0.722, 9.758], [1.484, 5.181, 6.978], [7.299, 7.582, 7.567], [1.035, 0.673, 12.947], [7.783, 9.7, 9.292], [9.295, 2.897, 14.657], [5.354, 0.035, 5.948], [4.668, 8.311, 12.214], [2.321, 7.546, 5.911], [4.828, 7.673, 18.271], [2.494, 2.895, 16.986], [3.659, 4.351, 22.66], [6.104, 7.845, 22.708], [8.159, 2.351, 16.616], [6.424, 6.093, 20.896], [7.541, 0.845, 21.176], [8.778, 5.212, 14.581], [3.703, 6.09, 20.699], [8.089, 7.208, 16.773], [2.568, 5.833, 16.871], [8.958, 9.593, 20.699], [7.541, 4.344, 21.182], [8.912, 7.846, 22.656], [3.658, 0.846, 22.651], [2.292, 7.842, 21.177], [6.099, 0.841, 22.7], [1.048, 4.375, 17.247], [7.579, 10.251, 16.095], [3.909, 1.108, 12.366], [0.762, 8.195, 17.773], [6.938, 4.443, 16.072], [8.906, 0.847, 22.652], [7.644, 7.806, 19.112], [2.941, 5.514, 14.739], [10.206, 6.093, 22.285], [9.71, 9.379, 17.927], [2.292, 4.344, 21.182], [4.957, 9.591, 22.279], [6.423, 2.595, 20.893], [1.178, 9.594, 20.898], [5.424, 0.562, 15.703], [3.496, 0.727, 15.707], [6.103, 4.34, 22.711], [0.208, 2.515, 17.974], [8.951, 2.598, 20.699], [4.955, 6.092, 22.287], [2.289, 0.845, 21.18], [3.702, 2.601, 20.701], [8.634, 6.129, 18.41], [7.544, 7.843, 21.181], [3.735, 2.76, 18.494], [1.173, 6.093, 20.89], [5.531, 10.168, 17.672], [3.849, 7.27, 14.523], [0.757, 7.772, 15.912], [8.833, 2.608, 18.523], [8.91, 4.351, 22.657], [3.705, 9.591, 20.695], [1.172, 2.594, 20.89], [2.969, 0.935, 18.872], [2.37, 7.759, 19.105], [2.444, 4.34, 19.057], [7.855, 0.86, 18.99], [0.582, 8.726, 14.294], [5.28, 2.414, 16.979], [10.205, 9.592, 22.286], [3.677, 6.157, 18.532], [0.854, 7.841, 22.707], [0.848, 0.845, 22.709], [4.954, 2.594, 22.286], [6.019, 1.482, 13.919], [0.853, 4.341, 22.707], [2.294, 9.496, 17.339], [3.662, 7.844, 22.65], [3.889, 9.422, 18.546], [10.203, 2.594, 22.284], [7.732, 9.553, 18.041], [1.157, 4.433, 15.148], [9.028, 0.897, 15.325], [6.428, 9.592, 20.888], [8.952, 6.095, 20.699], [7.67, 7.084, 14.783], [7.643, 5.773, 9.704], [8.621, 4.278, 10.702], [3.331, 4.654, 12.869], [4.956, 4.593, 18.015], [0.339, 0.087, 15.53], [4.504, 4.491, 15.374], [0.113, 6.274, 18.269], [1.888, 0.901, 16.747], [10.34, 4.35, 13.612]]}, "structure_after_r2SCAN": {"cell_angstrom": [10.5, 10.5, 28.0], "elements": "Si Si O O Si O O Si O Si Si Si O O O O Si Si O O O O Si O O O O O Si O Si O O O O O Si O Si O Si O O O O O O O O O Si O Si Si Si Si O Si O O O O O Si Si O O O O O O Si O O O O O O Hf O O O O O Hf O O Hf O Hf O O Hf O O O Hf Hf O Hf Hf O O Hf O O O O Hf Hf O Hf Hf Hf O O O O Hf O O O O O O O Hf O Hf Hf O O Hf O O O O Hf Hf Hf O Hf O O Bi Bi O O O O O O Sc Sc", "tags": "1001111011100101110100101010010110101001110001111110100011100001001110101122122121122222211111211212222112122221212111122211111121222121212111221111111111", "positions_angstrom": [[10.08, 0.753, 12.243], [10.06, 7.42, 6.387], [2.42, 7.739, 7.526], [4.005, 8.048, 9.746], [9.472, 2.923, 10.286], [0.252, 3.347, 9.372], [5.213, 5.908, 11.243], [6.4, 3.985, 6.934], [6.419, 0.854, 11.158], [2.593, 0.279, 12.255], [5.56, 1.646, 12.359], [7.18, 6.887, 6.081], [9.618, 8.591, 7.439], [0.587, 8.046, 11.818], [2.889, 2.609, 8.45], [0.664, 9.103, 9.407], [1.304, 6.569, 12.052], [4.5, 4.418, 11.628], [6.654, 5.325, 5.991], [1.516, 6.72, 13.649], [2.307, 5.9, 5.73], [6.117, 7.909, 5.35], [4.198, 7.217, 11.1], [0.992, 3.598, 6.924], [9.385, 8.276, 14.011], [8.722, 7.001, 5.522], [9.13, 7.47, 10.148], [6.251, 1.048, 8.498], [8.091, 9.01, 7.804], [9.725, 10.102, 11.17], [3.432, 8.661, 8.376], [2.127, 0.324, 10.699], [0.457, 5.253, 11.823], [0.709, 1.144, 8.371], [3.997, 4.088, 10.125], [4.889, 4.062, 7.503], [8.64, 3.866, 15.641], [2.571, 5.163, 8.204], [4.986, 8.916, 5.976], [2.856, 9.413, 13.211], [1.484, 10.478, 9.235], [8.978, 0.562, 13.367], [0.806, 8.001, 5.483], [0.138, 6.085, 7.148], [6.625, 2.439, 6.353], [5.411, 9.381, 14.455], [2.709, 6.655, 11.288], [8.036, 4.262, 18.926], [8.5, 1.741, 9.719], [5.57, 3.242, 11.957], [4.303, 8.593, 13.65], [2.778, 10.134, 8.369], [10.141, 8.62, 10.584], [1.266, 2.675, 8.259], [3.678, 4.028, 8.57], [6.469, 0.862, 6.873], [9.583, 4.469, 16.875], [5.636, 3.959, 16.416], [10.108, 2.287, 11.678], [7.447, 4.266, 8.133], [7.717, 10.283, 6.817], [4.834, 8.659, 7.582], [3.55, 8.438, 5.289], [7.239, 0.7, 9.741], [1.484, 5.181, 6.978], [7.299, 7.582, 7.567], [1.093, 0.565, 12.913], [7.78, 9.679, 9.287], [9.489, 2.871, 14.572], [5.354, 0.035, 5.948], [4.836, 8.254, 12.15], [2.321, 7.546, 5.911], [4.987, 7.618, 18.105], [2.667, 2.84, 16.866], [3.864, 4.277, 22.532], [6.31, 7.772, 22.579], [8.278, 2.332, 16.5], [6.629, 6.02, 20.767], [7.746, 0.772, 21.047], [8.944, 5.19, 14.478], [3.908, 6.017, 20.571], [8.276, 7.211, 16.664], [2.717, 5.781, 16.767], [9.163, 9.519, 20.57], [7.747, 4.271, 21.053], [9.117, 7.772, 22.528], [3.863, 0.773, 22.522], [2.498, 7.769, 21.049], [6.305, 0.767, 22.572], [1.217, 4.305, 17.138], [7.749, 10.202, 15.991], [3.96, 1.133, 12.316], [0.911, 8.147, 17.681], [7.113, 4.445, 15.965], [9.111, 0.774, 22.524], [7.824, 7.72, 18.992], [3.081, 5.481, 14.678], [10.411, 6.02, 22.156], [9.88, 9.356, 17.81], [2.498, 4.271, 21.053], [5.163, 9.518, 22.151], [6.628, 2.522, 20.765], [1.383, 9.52, 20.769], [5.573, 0.516, 15.625], [3.65, 0.644, 15.63], [6.308, 4.267, 22.583], [0.346, 2.404, 17.788], [9.157, 2.525, 20.571], [5.16, 6.018, 22.159], [2.495, 0.772, 21.052], [3.908, 2.528, 20.572], [8.809, 6.058, 18.293], [7.749, 7.769, 21.053], [3.912, 2.695, 18.362], [1.379, 6.019, 20.762], [5.691, 10.127, 17.578], [3.936, 7.261, 14.44], [0.898, 7.724, 15.826], [8.988, 2.521, 18.41], [9.115, 4.277, 22.529], [3.911, 9.517, 20.566], [1.378, 2.52, 20.762], [3.141, 0.88, 18.753], [2.55, 7.692, 18.981], [2.627, 4.268, 18.932], [8.025, 0.787, 18.857], [0.738, 8.684, 14.215], [5.446, 2.382, 16.841], [10.41, 9.519, 22.158], [3.852, 6.106, 18.414], [1.06, 7.768, 22.579], [1.054, 0.772, 22.58], [5.16, 2.52, 22.158], [6.102, 1.482, 13.862], [1.058, 4.268, 22.579], [2.418, 9.45, 17.254], [3.867, 7.771, 22.521], [4.046, 9.363, 18.419], [10.409, 2.52, 22.156], [7.899, 9.456, 17.915], [1.32, 4.375, 15.06], [9.188, 0.872, 15.26], [6.634, 9.518, 20.759], [9.157, 6.022, 20.57], [7.836, 7.061, 14.677], [7.677, 5.734, 9.724], [8.636, 4.226, 10.731], [3.446, 4.611, 12.816], [5.131, 4.552, 17.89], [0.486, 0.04, 15.428], [4.677, 4.477, 15.262], [0.281, 6.219, 18.17], [2.022, 0.851, 16.654], [10.506, 4.332, 13.526]]}, "run_times": ["melt and quench of 2 cells with the learned potential PET-MAD, 64 runs (154 atoms): 2,175 to 4,203 s each on 4 vCPUs (AMD EPYC, Intel Xeon).", "r²SCAN relaxation, 128 runs (154 atoms): 75 to 1,168 s each on 16 vCPUs (AMD EPYC, Intel Xeon).", "HSE06 single point, 4 runs (154 atoms): 345 to 671 s each on 16 vCPUs (AMD EPYC, Intel Xeon)."]}